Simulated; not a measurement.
{"formula": "PtSbS", "space_group": "P2_13", "property": "electron–phonon coupling and superconductivity", "method": {"name": "Harmonic phonons and their coupling to the electrons by linear response in r²SCAN, without spin–orbit coupling, and then the isotropic Eliashberg equations, with an assumed μ* of 0.13, the conventional value (arXiv:cond-mat/9604124), which we take at the phonons' root mean square energy", "program": "dft", "known_error": "In our tests on 39 superconductors it gave 0.3 to 5.5 times the measured transition temperature, and typically 1.3 times, on 20 its λ was typically 1.5 times the value inferred from experiment, and a few metals that hardly superconduct, or don't, got transitions of up to 12 K."}, "notes": ["The mesh of phonons stands for a supercell 12 Å wide. The electrons' smearing of 0.4 eV, with which the phonons were calculated, can hide a weak charge-density wave. For the sums over the Fermi surface, the phonons and their coupling were interpolated onto a much denser mesh.", "Our own script gets the gap at 0 K, which is Δ and not 2Δ, from the isotropic transition by Mitrović's fit, the coherence length from that gap, and the penetration depth from λ and the plasma energy, as means over directions for a crystal without defects."], "caution": "Some of these results are doubtful; see the notes after them.", "structure": {"cell": {"a": 6.244}, "sites": [["Pt", "4a", 0.2572, 0.2572, 0.2572], ["Sb", "4a", 0.6285, 0.6285, 0.6285], ["S", "4a", 0.8619, 0.8619, 0.8619]], "relaxed_in": "r²SCAN", "starting_structure": "a calculated one from the Materials Project"}, "values": {"electron_phonon_coupling_lambda": 0.61, "lambda_by_the_element_that_moves": {"Pt": 0.21, "Sb": 0.18, "S": 0.21}, "three_lowest_branches_share_of_lambda_percent": 15, "most_strongly_coupled_share_of_the_zone_that_gives_half_of_lambda_percent": 46, "superconducting_temperature_K": 2.6, "superconducting_temperature_at_other_mu_star_K": {"0.10": 3.9, "0.16": 1.7}, "superconducting_temperature_anisotropic_K": 3.3, "superconducting_temperature_by_mcmillans_formula_K": 3.1, "superconducting_temperature_by_allen_and_dynes_formula_K": 3.2, "superconducting_gap_meV": 0.41, "gap_spread_percent": 46, "london_penetration_depth_nm": 95, "coherence_length_nm": 100, "sommerfeld_coefficient_with_phonon_enhancement_mJ_per_K2_per_mol_of_formula_units": 6.2, "states_of_both_spins_at_fermi_level_per_eV_per_atom": 0.54, "plasma_energy_eV": 2.6, "root_mean_square_fermi_speed_1e6_m_per_s": 0.31, "coupling_weighted_logarithmic_mean_phonon_energy_meV": 16, "coupling_weighted_root_mean_square_phonon_energy_meV": 21, "lambda_times_mean_square_phonon_energy_meV2": 260, "phonon_energy_below_which_half_of_lambda_lies_meV": 20, "highest_phonon_energy_meV": 36}, "measured": ["The measured superconducting critical temperature is 0.15 K, from the onset of zero resistance, on a polycrystal (Mizutani et al., arXiv:1908.11507, 2019).", "The measured Sommerfeld coefficient is 4.22 mJ/K² per mole of formula units, from 2 to 4.5 K, from the heat capacity, on a polycrystal (Mizutani et al., arXiv:1908.11507, 2019).", "A measured coefficient includes the enhancement of the electrons' mass by phonons and by spin fluctuations.", "Measured: Sommerfeld coefficient 1.41 mJ/(K² mol of atoms) (from 2 to 4.5 K, from the heat capacity, on a polycrystal)."], "ground_state": {"method": "r²SCAN", "program": "dft", "energy_above_hull_meV_per_atom": 29, "magnetic_order": "none"}, "notes_on_the_results": {"notes": ["The density of states is averaged over much less than 0.1 eV, and a mean over that range differs from it.", "The anisotropic transition temperature is from equations that let the gap vary over the Fermi surface, and follow the density of states away from the Fermi level. At a quarter of that temperature, the middle 90% of the states at the Fermi level have gaps of 0.36 to 0.59 meV, a spread of 46% of their mean.", "With an eighth of the points on the mesh for the Fermi surface, λ comes out 2% higher, and the transition 0.2 K higher. The density of states on the mesh for the Fermi surface is 6% below the converged one, so λ is probably about as much too low. The figure that is given for the states at the Fermi level is the converged one, and not the mesh's. The phonons' own mesh wasn't refined.", "The Fermi level lies on a narrow peak, where the density of states is 31% above its mean over about 0.2 eV either way. The smeared phonons don't feel that peak, and scattering would wash it out, so λ may be too high. Spin–orbit coupling is left out, which may matter with Pt."]}, "run_times": {"this_property": ["r²SCAN single point, 2 runs (12 atoms): 10 s (54 k-points) and 23 s (432 k-points) on 4 vCPUs (AMD EPYC).", "r²SCAN relaxation (12 atoms, 250 k-points, 3 steps): 10 s on 16 vCPUs (AMD EPYC).", "r²SCAN DFPT electron–phonon coupling with its ground state, Boltzmann resistivity and Eliashberg equations (12 atoms, 6×6×6 k-mesh, 2×2×2 q-mesh, 14×14×14 fine k- and q-mesh): 8.8 min on 60 vCPUs (Intel Xeon).", "Together these used 8.9 vCPU-hours."]}}